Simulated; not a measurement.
{"formula": "Ca4Mg[B4O6(OH)6](CO3)2", "space_group": "C2/m", "property": "refractive index and optical absorption", "method": {"name": "r²SCAN+rVV10 by independent particles, moved to HSE06's gap, without excitons, local fields, phonons or spin–orbit coupling", "program": "dft", "known_error": "In our tests on 54 crystals with direct gaps over 1.2 eV, it missed the refractive index measured below the gap by 3% on average, while Abbe numbers were about a quarter too high, and absorption near the edge was often only half the measured."}, "notes": ["The onsets share the error of HSE06's gap. In our tests on 19 crystals other than halides to which it gave over 6 eV, HSE06 missed the measured gap, mostly an edge of absorption, by 0.65 eV on average, and was usually too narrow.", "The remaining notes are on the crystal's structure and ground state.", "The gap in r²SCAN+rVV10 is typically 20 to 30% too narrow, by our tests."], "structure": {"cell": {"a": 17.284, "b": 8.53, "c": 4.447, "beta": 101.36}, "sites": [["Ca", "8j", 0.1569, 0.2332, 0.1441], ["Mg", "2a", 0, 0, 0], ["H", "4i", 0.2181, 0, 0.6792], ["H", "8j", 0.0073, 0.3967, 0.2107], ["B", "4h", 0, 0.2288, 0.5], ["B", "4i", 0.099, 0, 0.614], ["C", "4i", 0.3102, 0, 0.2543], ["O", "4i", 0.1025, 0, 0.3029], ["O", "4i", 0.1804, 0, 0.8138], ["O", "4i", 0.3533, 0, 0.0501], ["O", "8j", 0.0455, 0.3271, 0.3255], ["O", "8j", 0.0569, 0.138, 0.7189], ["O", "8j", 0.2128, 0.3679, 0.6494]], "relaxed_in": "r²SCAN+rVV10", "starting_structure": "a calculated one from the Materials Project"}, "values": {"refractive_index_at_long_wavelengths": 1.64, "electronic_permittivity": 2.68, "refractive_index_at_589_nm": 1.65, "refractive_index_at_589_nm_by_polarisation": {"at 46° from a": 1.6, "at 35° from c": 1.67, "along b": 1.68}, "birefringence_at_long_wavelengths": 0.068, "birefringence_at_589_nm": 0.072, "abbe_number": 75, "onset_of_direct_absorption_at_1_per_μm_eV": 7.16, "onset_above_band_gap_eV": 0.42, "onset_of_direct_absorption_at_10_per_μm_eV": 7.97, "direct_absorption_at_589_nm_per_μm": 0, "efficiency_of_an_ideal_solar_cell_0.5_μm_thick_by_direct_absorption_percent": 0.0}, "ground_state": {"method": "r²SCAN+rVV10", "program": "dft", "energy_above_hull_meV_per_atom": 32, "magnetic_order": "none"}, "notes_on_the_results": {"notes": ["Every transition is moved up by 1.33 eV, which makes the least direct gap 6.93 eV, as in HSE06. The band gap in HSE06 is 6.74 eV, and without phonons nothing is absorbed between the two.", "The transition across r²SCAN+rVV10's least direct gap, at Γ, is weak: its Kane energy 2|p|²/m is 0.04 eV, as a mean over polarisations. The first transition at that point whose mean Kane energy is 1 eV or more lies 0.23 eV higher.", "Some polarisation reaches 1 per μm at 7.12 eV, and at 7.34 eV all of them do, a spread of 0.21 eV. The first polarisation lies along b and the last at 28° from a, 90° apart.", "Up to 14 eV, the mean ε₂, smoothed by 0.1 eV, has peaks of 2.7 at 9.3 eV and 2.7 at 10.5 eV."]}, "run_times": {"this_property": ["HSE06 single point with band energies (35 atoms, 30 k-points, bands at 4 k-points): 27 s on 16 vCPUs (AMD EPYC).", "r²SCAN+rVV10 single point with independent-particle optics (35 atoms, 60 k-points, 198 bands, k·p interpolation between the k-points): 56 s on 16 vCPUs (AMD EPYC).", "r²SCAN+rVV10 single point with independent-particle optics (35 atoms, 60 k-points, 1 k-point for the optics, 80 empty bands): 18 s on 16 vCPUs (AMD EPYC).", "Together these used 27 vCPU-minutes."]}}